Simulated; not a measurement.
{"formula": "Zr2Ni2In", "space_group": "P4_2/mnm", "property": "electric field gradients and quadrupole couplings", "method": {"name": "r²SCAN", "program": "our DFT code", "known_error": "In our tests on 74 crystals, 83 quadrupole couplings of various elements lay typically 10% from the measured ones, and within 25% four times in five, though small ones can be far off."}, "notes": ["The gradients are for atoms at rest. Vzz is the tensor's principal value of largest size. A coupling is the size of eQVzz/h, for the isotope's tabulated quadrupole moment Q (Stone, IAEA, INDC(NDS)-0833, 2021). A site's number counts its element's sites in the structure's order.", "Spin–orbit coupling is left out, which can move the gradients at and beside In. In our tests it moved some heavy elements' by next to nothing, and Bi's in Bi₂Se₃ by over half.", "The gradient at Ni is less sure than the known error says. In our repeats of gradients over 0.3 × 10²¹ V/m² that passed our other checks, our DFT code's and VASP's sizes differed by over a quarter at 17 of 48 sites of Ni and 12 of 44 of Ir, against 4% of all others."], "caution": "Some of these results are doubtful; see the notes after them.", "structure": {"cell": {"a": 7.169, "c": 6.656}, "sites": [["Zr", "4f", 0.1607, 0.1607, 0], ["Zr", "4g", 0.3251, 0.6749, 0], ["Ni", "8j", 0.375, 0.375, 0.2301], ["In", "4d", 0, 0.5, 0.25]], "relaxed_in": "r²SCAN", "starting_structure": "a calculated one from the Materials Project"}, "values": {"sites": {"Zr1": {"Vzz_1e21_V_per_m2": 5.54, "asymmetry": 0.47, "isotope": "91Zr", "quadrupole_coupling_size_MHz": 23.6, "highest_NQR_line_MHz": 6.8}, "Zr2": {"Vzz_1e21_V_per_m2": 6.28, "asymmetry": 0.74, "isotope": "91Zr", "quadrupole_coupling_size_MHz": 26.7, "highest_NQR_line_MHz": 7.38}, "Ni": {"Vzz_1e21_V_per_m2": 4.41, "asymmetry": 0.73, "isotope": "61Ni", "quadrupole_coupling_size_MHz": 17.3, "highest_NQR_line_MHz": 9.36}, "In": {"Vzz_1e21_V_per_m2": 11.3, "asymmetry": 0.0, "Vzz_axis": "along c", "isotope": "115In", "quadrupole_coupling_size_MHz": 212, "highest_NQR_line_MHz": 35.3}}}, "ground_state": {"method": "r²SCAN", "program": "our DFT code", "energy_above_hull_meV_per_atom": 0, "magnetic_order": "none"}, "notes_on_the_results": {"notes": ["By Löwdin's projections, In's p orbital along the axis of Vzz holds 0.76 electrons, and the two across it 0.96 each on average. These counts move charge from anions to cations, so they compare only between sites with like neighbours, and to about 0.03 electron. In our tests an imbalance of under 0.2 electron followed the gradient poorly.", "At Zr1, Zr2 and Ni, a coarser mesh of k-points may change the gradient by up to a quarter, or by 0.04 × 10²¹ V/m² where it is small."]}, "run_times": {"this_property": ["Our DFT code, r²SCAN single point with electric field gradients, 2 runs (20 atoms): 17 s (250 k-points) and 31 s (588 k-points) on 16 vCPUs (Intel Xeon).", "Our DFT code, r²SCAN single point (20 atoms, 250 k-points): 35 s on 16 vCPUs (Intel Xeon).", "Together these used 22 vCPU-minutes."]}}